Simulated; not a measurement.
{"formula": "Cs4Mn3SnCl12", "space_group": "Im-3m", "property": "band gap", "method": {"name": "HSE06, without phonons or spin–orbit coupling, but for the values that name the coupling", "program": "dft", "known_error": "We have no test on such magnets, and in our tests on 44 magnetic insulators of 3d metals HSE06 missed the measured gap by 0.7 eV on average."}, "notes": ["Excitations within a partly filled d shell can absorb light far below this gap.", "That is with the moments along c, and is only an estimate, since a magnet's band edges may be other states in the two methods.", "The remaining notes are on the crystal's structure and ground state.", "r²SCAN+U+rVV10 can choose the wrong magnetic order, or give one to a crystal that really has none."], "caution": "The crystal's structure or ground state is in some doubt; see the notes after the results.", "values": {"band_gap_eV": 3.78, "gap_type": null, "least_direct_gap_eV": null, "band_gap_with_spin_orbit_eV": 3.66, "sizes_of_the_largest_moments_within_atomic_spheres_μB": {"Mn": 4.44}}, "structure": {"cell": {"a": 10.399}, "sites": [["Cs", "8c", 0.25, 0.25, 0.25], ["Mn", "6b", 0, 0.5, 0.5], ["Sn", "2a", 0, 0, 0], ["Cl", "12d", 0.25, 0, 0.5], ["Cl", "12e", 0.2638, 0, 0]], "relaxed_in": "r²SCAN+U+rVV10 (U = 1.7 eV on Mn)", "starting_structure": "a calculated one from the Alexandria database"}, "ground_state": {"method": "r²SCAN+U+rVV10", "program": "dft", "energy_above_hull_meV_per_atom": 15, "band_gap_eV": 3.17, "band_gap_with_spin_orbit_eV": 3.04, "magnetic_order": "antiferromagnetic"}, "notes_on_the_results": {"notes": ["Whether the gap is direct is left open, since the calculated cell, of 40 atoms, is nearly 8 copies of a smaller one, whose bands it folds together.", "The gap with spin–orbit coupling is HSE06's, less the 0.12 eV that the coupling takes from the gap in r²SCAN+U+rVV10 on this structure.", "The remaining notes are on the crystal's structure and ground state.", "The ground state's band edges weren't searched for again with spin–orbit coupling, so its gap with that may be too wide."]}, "run_times": {"this_property": ["HSE06 single point with band energies (40 atoms, 4 k-points, bands at 2 k-points, spin-polarised): 53 s on 32 vCPUs (Intel Xeon)."]}}